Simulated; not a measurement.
{"formula": "HgBeS2", "space_group": "Pna2_1", "property": "Seebeck coefficient against doping and temperature", "of": {"carriers": "holes"}, "method": {"name": "Boltzmann equation at a constant relaxation time, on HSE06's bands with spin–orbit coupling, as our own script fitted them to its levels and r²SCAN's", "program": "The DFT code and BoltzTraP2 26.3.1", "known_error": "In our only tests with gaps over 1 eV in r²SCAN, on three oxides and TiCoSb, whose gaps reach 2.2 eV, it fell short of all 14 measured coefficients, typically by a third."}, "notes": ["BoltzTraP2 interpolated the bands from 120 k-points that symmetry leaves distinct, and misses further points near the edges by about 2 meV.", "Each mass is that of one parabolic band with as many holes and the same conductivity or Seebeck coefficient.", "The values without an axis are for grains of all orientations side by side.", "While one sign of carrier conducts, the coefficient depends on how the relaxation time changes with energy, and not on its length. The second set of values has scattering in proportion to the density of states, which in doped crystals missed measurements by more, nearly always falling short, and sometimes had the wrong sign.", "Doping only moves the Fermi level in the static crystal's bands, which is crude at 10²¹ per cm³. Phonon drag and polarons are left out, and whether the crystal can be so doped or so heated isn't calculated.", "The remaining notes are on the crystal's structure and ground state.", "The gap in r²SCAN is typically 20 to 30% too narrow, by our tests."], "caution": "Some of these results are doubtful; see the notes after them.", "values": {"net_doping_per_cm3": [1e+18, 1e+19, 1e+20, 1e+21], "seebeck_coefficient_microvolt_per_K": {"300 K": [534, 340, 168, 64], "600 K": [652, 455, 265, 115], "900 K": [719, 521, 326, 152]}, "seebeck_coefficient_with_scattering_by_density_of_states_microvolt_per_K": {"300 K": [447, 255, 103, 14], "600 K": [563, 367, 182, 44], "900 K": [629, 432, 239, 75]}, "seebeck_coefficient_by_axis_microvolt_per_K": {"a": {"300 K": [509, 315, 152, 52], "600 K": [631, 434, 246, 105], "900 K": [702, 504, 311, 145]}, "b": {"300 K": [562, 365, 178, 61], "600 K": [657, 459, 266, 111], "900 K": [717, 519, 324, 148]}, "c": {"300 K": [553, 358, 184, 79], "600 K": [680, 482, 291, 130], "900 K": [740, 542, 346, 163]}}, "conductivity_over_relaxation_time_1e18_per_ohm_m_s": {"300 K": [0.027, 0.27, 2.6, 21], "600 K": [0.024, 0.24, 2.3, 20], "900 K": [0.021, 0.21, 2.0, 18]}, "conductivity_over_relaxation_time_by_axis_1e18_per_ohm_m_s": {"a": {"300 K": [0.04, 0.39, 3.3, 21], "600 K": [0.029, 0.29, 2.7, 20], "900 K": [0.023, 0.23, 2.2, 18]}, "b": {"300 K": [0.024, 0.24, 2.6, 21], "600 K": [0.024, 0.24, 2.4, 20], "900 K": [0.021, 0.21, 2.0, 17]}, "c": {"300 K": [0.018, 0.18, 1.8, 21], "600 K": [0.019, 0.19, 1.9, 20], "900 K": [0.018, 0.18, 1.8, 18]}}, "fermi_level_below_the_valence_band_top_eV": {"300 K": [-0.09, -0.03, 0.05, 0.2], "600 K": [-0.25, -0.13, 0.0, 0.18], "900 K": [-0.44, -0.26, -0.08, 0.15]}, "conductivity_mass_in_electron_masses": {"300 K": [1.0, 1.0, 1.1, 1.3], "600 K": [1.2, 1.2, 1.2, 1.4], "900 K": [1.4, 1.4, 1.4, 1.6]}, "seebeck_mass_in_electron_masses": {"300 K": [1.4, 1.4, 1.6, 2.2], "600 K": [1.7, 1.7, 1.8, 2.1], "900 K": [1.9, 1.9, 1.9, 2.1]}, "highest_power_factor_over_relaxation_time_1e10_W_per_m_K2_s": {"300 K": 8.6, "600 K": 26, "900 K": 41}, "doping_at_that_power_factor_per_cm3": {"300 K": 1e+21, "600 K": 1e+21, "900 K": 1e+21}, "seebeck_coefficient_at_that_power_factor_microvolt_per_K": {"300 K": 64, "600 K": 117, "900 K": 155}, "with_a_coefficient_of_at_least_100_microvolt_per_K": {"highest_power_factor_over_relaxation_time_1e10_W_per_m_K2_s": {"300 K": 7.9}, "doping_at_that_power_factor_per_cm3": {"300 K": 3e+20}, "seebeck_coefficient_at_that_power_factor_microvolt_per_K": {"300 K": 113}}, "gap_of_these_bands_eV": 2.57}, "structure": {"cell": {"a": 6.446, "b": 7.65, "c": 6.249}, "sites": [["Hg", "4a", 0.0867, 0.1249, 0], ["Be", "4a", 0.0701, 0.6254, 0.0065], ["S", "4a", 0.0507, 0.5936, 0.6683], ["S", "4a", 0.1122, 0.1553, 0.5956]], "relaxed_in": "r²SCAN", "starting_structure": "a calculated one from the Alexandria database"}, "ground_state": {"method": "r²SCAN", "program": "dft", "energy_above_hull_meV_per_atom": 44, "magnetic_order": "none"}, "notes_on_the_results": {"notes": ["The bands are r²SCAN's, corrected by a fit to HSE06's own levels at 38 k-points. Near the edges the fit misses a point that is left out of it by about 3 meV, on average.", "The bands have a gap of 2.57 eV, against a gap of 1.97 eV in r²SCAN with spin–orbit coupling.", "Within 0.3 eV of their top, the valence bands have maxima at Γ (one valley), at Γ (one valley, 0.04 eV lower) and at Γ (one valley, 0.16 eV lower).", "The highest power factor is sought among the dopings of 10¹⁷ to 10²¹ per cm³ that give the coefficient the carriers' own sign, and leave the Fermi level within 0.5 eV of the gap. At 300 K it is still rising at one of those limits. At 300 K its coefficient is under 100 μV/K in size, so the carriers' own conduction of heat would leave a poor thermoelectric."]}, "run_times": {"this_property": ["r²SCAN+SOC single point with band energies, 4 runs (16 atoms, 36 k-points): from 19 s (bands at 8 k-points) to 52 s (bands at 82 k-points) on 16 vCPUs (AMD EPYC), summing to 2.1 min.", "Gaussian-process model of a hybrid's correction to the bands, 3 runs: 2 to 3 s each on 4 vCPUs (AMD EPYC), summing to 7 s.", "HSE06+SOC single point with band energies, 4 runs (16 atoms, 3×3×3 k-mesh, light settings): from 87 s (bands at 9 k-points) to 1.7 min (bands at 6 k-points) on 32 vCPUs (AMD EPYC), summing to 6.2 min.", "BoltzTraP2, band interpolation and Boltzmann transport (16 atoms, 22 bands, 120 irreducible k-points): 4 s on 4 vCPUs (AMD EPYC).", "BoltzTraP2, band interpolation and search for valleys (16 atoms, 22 bands, 120 irreducible k-points): 2 s on 4 vCPUs (AMD EPYC).", "Together these used 3.9 vCPU-hours."]}}